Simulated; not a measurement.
{"formula": "Y2O3", "space_group": "Ia-3", "property": "a dopant's or impurity's charge states, levels and formation energy", "of": {"defect": "Cl on O's site"}, "series": ["Guests on O's site in Y2O3 (Ia-3)", "Cl on O's site in different crystals"], "results": {"r²SCAN": {"method": {"name": "r²SCAN supercell at one k-point, searched from several starting structures in PBEsol, with more supplied afterwards, corrected for its size, and set against HSE06's band edges, with the energies of the states that are stable or nearly so from a larger supercell of 160 atoms", "program": "VASP 6.6.1 for the supercells and the alignment of the band edges, and our DFT code for the host's permittivities, gap in HSE06 and competing phases, with our own scripts for the search, the relaxations and the size correction", "known_error": "As it's run here, 16 levels of single donors were 0.12 eV from measured ones on average, or 39% of their mean depth. It gave no value for 4 more, which may be the harder ones. The tests of the method as it's run here weren't blind: the calculation, and our rules for which values count, were refined after results on those cases had been seen, though nothing was fitted to them. With earlier builds and no larger supercell, a blind test missed our pass mark on 20 donors, whose depths were 0.15 eV from measured ones on average (75% of the mean depth). Formation energies were checked only for 8 interstitial 3d metals in Si, and were 0.43 eV (16%) from measured ones on average, and mostly too low.", "formation_energies": "They are VASP's, all lowered by 0.15 eV, which is our DFT code's difference from it on single points at a charge of +1, each with its own elements. That is because VASP's PAW files here are lighter."}, "values": {"host_band_gap_in_HSE06_eV": 5.65, "stable_charges": null, "transition_levels": [{"charges": "+1/0", "above_valence_band_eV": null, "below_conduction_band_eV": null}], "formation_energy_with_fermi_level_at_valence_band_top_eV": {"+1": -2.84, "0": null}, "formation_energy_with_fermi_level_in_mid_gap_eV": -0.01, "growth_for_these_energies": {"favours_the_defect": "most", "chemical_potentials_from_elements_at_0_K_eV": {"Cl": -3.87, "O": -6.46}, "in_equilibrium_with": ["elemental Y", "solid YOCl from the Materials Project"]}, "unpaired_electrons": {"+1": 0, "0": 1}}, "bader_charges": {"method": "Bader's partition of r²SCAN's density in our DFT code, on VASP's structures and spins, in units of e. They are usually much smaller than formal charges.", "by_the_cell's_charge": {"+1": {"guest": -0.78, "atom_that_it_replaces": -1.47, "nearest_neighbours": [{"element": "Y", "count": 4, "mean_charge": 2.18, "in_the_perfect_crystal": 2.21}, {"element": "O", "count": 3, "mean_charge": -1.47, "in_the_perfect_crystal": -1.47}]}, "−1": {"guest": -0.8, "atom_that_it_replaces": -1.47, "nearest_neighbours": [{"element": "Y", "count": 4, "mean_charge": 1.97, "in_the_perfect_crystal": 2.21}, {"element": "O", "count": 3, "mean_charge": -1.47, "in_the_perfect_crystal": -1.47}]}}}, "second_code": {"method": "Our DFT code repeated the stable states in r²SCAN as single points on VASP's structures and spins, with its own PAW files and its own energies of the elements. It then searched each for a lower electronic state, with the spin free and the atoms held. The structures, the band edges, any change in a larger supercell and any hydrogen-like estimate are taken from the first calculation, so those aren't checked. For a localised carrier only the closed shell at its structure was repeated, since its energy is taken from that.", "formation_energy_from_the_elements_in_mid_gap": {"VASP_eV": 2.73, "dft_eV": 2.58, "difference_as_percent": -5.5}, "search_by_charge": {"+1": "It found no state more than 0.05 eV lower.", "−1": "It found no state more than 0.05 eV lower."}}}, "HSE06": {"method": {"name": "HSE06 supercell at one k-point, with the atoms relaxed from where r²SCAN left them after a search in PBEsol, and from the structures that were supplied afterwards, and corrected for its size, with r²SCAN's changes of energy in a larger supercell of 160 atoms", "program": "Our DFT code, after the semilocal runs in VASP 6.6.1, with our own scripts for the search, the relaxations and the size correction", "known_error": "As it's run here, 19 levels of single donors were 0.10 eV from measured ones on average, or 32% of their mean depth. It gave no value for 1 more, which may be the harder ones. The tests of the method as it's run here weren't blind: the calculation, and our rules for which values count, were refined after results on those cases had been seen, though nothing was fitted to them. With an earlier build of VASP, no larger supercell and the atoms held, a blind test missed our pass mark on 20 donors, whose depths were 0.13 eV from measured ones on average (59% of the mean depth)."}, "values": {"host_band_gap_eV": 5.65, "stable_charges": null, "transition_levels": [{"charges": "+1/0", "above_valence_band_eV": 4.87, "below_conduction_band_eV": 0.78}, {"charges": "0/-1", "above_valence_band_eV": null, "below_conduction_band_eV": null}], "capture_of_a_carrier": {"charge_before": 0, "captures": "hole", "zero_phonon_line_eV": 4.87, "relaxation_energy_eV": 1.21, "mean_phonon_energy_meV": 52, "huang_rhys_factor": 23.4, "classical_barrier_to_nonradiative_capture_eV": 2.78, "emission_peak_if_radiative_eV": 3.66, "emission_width_at_300_K_eV": 0.67}}}, "DD-RSH-CAM": {"method": {"name": "DD-RSH-CAM supercell at one k-point, with the atoms relaxed from where r²SCAN left them after a search in PBEsol, and from the structures that were supplied afterwards, and corrected for its size, with r²SCAN's changes of energy in a larger supercell of 160 atoms", "program": "Our DFT code, after the semilocal runs in VASP 6.6.1, with our own scripts for the search, the relaxations and the size correction", "known_error": "As it's run here, 20 levels of single donors were 0.15 eV from measured ones on average, or 50% of their mean depth, and mostly too deep. The tests of the method as it's run here weren't blind: the calculation, and our rules for which values count, were refined after results on those cases had been seen, though nothing was fitted to them. With an earlier build of VASP, no larger supercell and the atoms held, a blind test missed our pass mark on 17 donors, whose depths were 0.19 eV from measured ones on average (79% of the mean depth)."}, "values": {"host_band_gap_eV": 7.08, "stable_charges": null, "transition_levels": [{"charges": "+1/0", "above_valence_band_eV": 5.91, "below_conduction_band_eV": 1.17}, {"charges": "0/-1", "above_valence_band_eV": null, "below_conduction_band_eV": null}], "capture_of_a_carrier": {"charge_before": 0, "captures": "hole", "zero_phonon_line_eV": 5.91, "relaxation_energy_eV": 1.18, "mean_phonon_energy_meV": 54, "huang_rhys_factor": 21.9, "classical_barrier_to_nonradiative_capture_eV": 4.74, "emission_peak_if_radiative_eV": 4.73, "emission_width_at_300_K_eV": 0.67}}}}, "agreement": "This defect has no settled list of stable charges in r²SCAN, HSE06 or DD-RSH-CAM, so the functionals aren't compared on those, or on whether it has donor or acceptor levels. The one level that can be compared is (+1/0): HSE06 and DD-RSH-CAM put it 86% and 83% of the way up their gaps, and differ by 3% of the gap. Levels that aren't settled in r²SCAN, HSE06 and DD-RSH-CAM are left out of this comparison, and may differ more. These results aren't independent: they share the structures that were supplied, the hybrids otherwise start from r²SCAN's structures and spins, or from each other's, and try no other charge, and r²SCAN takes HSE06's band edges.", "formation_energy_from_the_elements_in_mid_gap": {"about": "The guest comes from its element at 0 K, and any atom that it replaces returns to its own, so no compound limits their chemical potentials. The Fermi level is in the middle of HSE06's gap, and each method has its own lowest charge there. The elements have r²SCAN's structures and magnetic orders in each method, but for weak moments and moves worth under 0.05 eV, and any change that r²SCAN found in a larger supercell is added in each. Unless it's noted otherwise, the r²SCAN and rev-vdW-DF2 values are VASP's, shifted by our DFT code's difference from it on single points in r²SCAN. The HSE06 value comes from the same code and supercells as its levels, with no dispersion forces. The rev-vdW-DF2 value comes from single points in VASP on r²SCAN's structures and spins, at each charge within 0.5 eV of the lowest in r²SCAN. HSE06's and rev-vdW-DF2's formation energies haven't been checked against measurements.", "r²SCAN": {"program": "VASP, shifted towards our DFT code", "charge": 1, "energy_eV": 2.58}, "HSE06": {"program": "our DFT code", "charge": 1, "energy_eV": 2.5, "by_charge_with_fermi_level_at_valence_band_top_eV": {"+1": -0.32, "0": 4.55}}, "rev-vdW-DF2": {"program": "VASP, shifted towards our DFT code", "charge": 1, "energy_eV": 2.61}, "agreement": {"on_the_sign": "they agree", "spread_eV": 0.11, "spread_as_percent_of_the_mean_size": 4}}, "explaining_quantities": {"about": "These are for the first supercell, and the charges that came out stable, except those whose energy is only an estimate. Each functional relaxes from the last one's structure, and stops once it's predicted to gain under 8 meV more (16 in r²SCAN, after its first step), so distances may be a few hundredths of an Å off its own minimum, or still the last one's. One k-point can split bonds that should be equal, by as much as 6% for a soft centre in a narrow gap, and so a splitting of that size doesn't show a real distortion. A guest's move off its site may be false too. Orbitals are Kohn–Sham ones at the supercell's one k-point, which misses the band edges, and count from that functional's own valence-band top with no correction for the cell's charge, so they aren't transition levels. The nearest atoms needn't all be bonded.", "host_band_edges_on_r²SCAN's_structure_with_the_mean_potentials_aligned": {"r²SCAN": {"valence_band_top_eV": 0.0, "conduction_band_bottom_eV": 4.67}, "HSE06": {"valence_band_top_eV": -0.74, "conduction_band_bottom_eV": 4.92}}, "host_static_permittivity_in_r²SCAN_principal_values": [12.8, 12.8, 12.8], "r²SCAN": {"moments_and_shares": "within VASP's atomic spheres", "nearest_atoms_of_the_replaced_atom_Å": {"Y": [2.25, 2.27, 2.28, 2.33]}, "by_charge": {"+1": {"is_settled": false, "no_atom_moved_in_this_functional": true, "nearest_atoms_Å": {"Y": [2.51, 2.58, 2.6, 2.76], "O": [2.86, 2.91, 3.06, 3.1]}, "guest_off_its_site_Å": 0.34, "largest_move_of_a_host_atom_Å": 0.35, "the_cell's_moment_μB": 0, "highest_filled_orbital": {"eV": -0.07, "percent_on_the_guest": 0}, "lowest_empty_orbital": {"eV": 4.86, "percent_on_the_guest": 1}}, "0": {"is_settled": false, "nearest_atoms_Å": {"Y": [2.53, 2.61, 2.64, 2.75], "O": [2.88, 2.92, 3.06, 3.08, 3.15]}, "guest_off_its_site_Å": 0.36, "largest_move_of_a_host_atom_Å": 0.46, "percent_of_the_trapped_carrier_on_the_guest": 1}, "-1": {"is_settled": false, "nearest_atoms_Å": {"Y": [2.54, 2.64, 2.66, 2.75], "O": [2.89, 2.91, 3.06, 3.11, 3.15, 3.16]}, "guest_off_its_site_Å": 0.34, "largest_move_of_a_host_atom_Å": 0.45, "the_cell's_moment_μB": 2, "moment_on_the_guest_μB": 0.0, "highest_filled_orbital": {"eV": 3.62, "percent_on_the_guest": 0}, "lowest_empty_orbital": {"eV": 4.85, "percent_on_the_guest": 1}}}}, "HSE06": {"moments_and_shares": "Hirshfeld's and Voronoi's, in our DFT code", "nearest_atoms_of_the_replaced_atom_Å": {"Y": [2.25, 2.27, 2.28, 2.33]}, "by_charge": {"+1": {"is_settled": false, "nearest_atoms_Å": {"Y": [2.52, 2.58, 2.59, 2.77], "O": [2.87, 2.91, 3.05, 3.09]}, "guest_off_its_site_Å": 0.34, "largest_move_of_a_host_atom_Å": 0.36, "the_cell's_moment_μB": 0, "highest_filled_orbital": {"eV": -0.07, "percent_on_the_guest": 1}, "lowest_empty_orbital": {"eV": 5.92, "percent_on_the_guest": 1}}, "0": {"is_settled": false, "nearest_atoms_Å": {"Y": [2.53, 2.62, 2.65, 2.76], "O": [2.89, 2.91, 3.05, 3.07, 3.16]}, "guest_off_its_site_Å": 0.35, "largest_move_of_a_host_atom_Å": 0.47, "the_cell's_moment_μB": 1, "moment_on_the_guest_μB": 0.01, "highest_filled_orbital": {"eV": 4.0, "percent_on_the_guest": 1}, "lowest_empty_orbital": {"eV": 5.87, "percent_on_the_guest": 1}}, "-1": {"is_settled": false, "nearest_atoms_Å": {"Y": [2.54, 2.64, 2.66, 2.76], "O": [2.9, 2.9, 3.05, 3.11, 3.15, 3.16]}, "guest_off_its_site_Å": 0.34, "largest_move_of_a_host_atom_Å": 0.44, "the_cell's_moment_μB": 2, "moment_on_the_guest_μB": 0.01, "highest_filled_orbital": {"eV": 4.1, "percent_on_the_guest": 0}, "lowest_empty_orbital": {"eV": 5.87, "percent_on_the_guest": 1}}}}, "DD-RSH-CAM": {"moments_and_shares": "Hirshfeld's and Voronoi's, in our DFT code", "nearest_atoms_of_the_replaced_atom_Å": {"Y": [2.26, 2.27, 2.28, 2.32]}, "by_charge": {"+1": {"is_settled": false, "nearest_atoms_Å": {"Y": [2.52, 2.58, 2.6, 2.77], "O": [2.88, 2.91, 3.05, 3.09]}, "guest_off_its_site_Å": 0.35, "largest_move_of_a_host_atom_Å": 0.36, "the_cell's_moment_μB": 0, "highest_filled_orbital": {"eV": -0.08, "percent_on_the_guest": 1}, "lowest_empty_orbital": {"eV": 7.38, "percent_on_the_guest": 1}}, "0": {"is_settled": false, "nearest_atoms_Å": {"Y": [2.53, 2.61, 2.63, 2.76], "O": [2.9, 2.91, 3.05, 3.08]}, "guest_off_its_site_Å": 0.36, "largest_move_of_a_host_atom_Å": 0.45, "the_cell's_moment_μB": 1, "moment_on_the_guest_μB": 0.01, "highest_filled_orbital": {"eV": 4.63, "percent_on_the_guest": 1}, "lowest_empty_orbital": {"eV": 7.36, "percent_on_the_guest": 1}}, "-1": {"is_settled": false, "nearest_atoms_Å": {"Y": [2.54, 2.63, 2.66, 2.76], "O": [2.9, 2.9, 3.06, 3.11, 3.15, 3.17]}, "guest_off_its_site_Å": 0.35, "largest_move_of_a_host_atom_Å": 0.45, "the_cell's_moment_μB": 2, "moment_on_the_guest_μB": 0.01, "highest_filled_orbital": {"eV": 4.66, "percent_on_the_guest": 0}, "lowest_empty_orbital": {"eV": 7.33, "percent_on_the_guest": 1}}}}}, "structure": {"host": {"relaxed_in": "r²SCAN", "relaxed_by": "our DFT code", "cell": {"a": 10.609}, "sites": [["Y", "8a", 0, 0, 0], ["Y", "24d", 0.2826, 0, 0.25], ["O", "48e", 0.0983, 0.1408, 0.6299]], "starting_structure": "a measured one from the Crystallography Open Database"}, "defect_in_r²SCAN": {"supercell_vectors_Å": [[0.0, 0.0, -10.609], [0.0, 10.609, 0.0], [10.609, 0.0, 0.0]], "the_16_nearest_atoms_from_the_guest_by_charge_Å": {"+1, not settled": [["Y", -1.0, 1.07, 2.03], ["Y", 2.03, 0.66, -1.46], ["Y", -0.88, -1.96, -1.46], ["Y", 1.51, -1.8, 1.46], ["O", -1.93, 2.1, 0.24], ["O", 0.58, -0.71, -2.76], ["O", 0.61, -0.34, 2.98], ["O", 3.02, -0.68, 0.18], ["O", 0.65, -3.09, -0.2], ["O", 0.67, 2.19, -2.31], ["O", -2.34, -0.43, -2.3], ["O", -2.27, -0.67, 2.61], ["O", -2.22, -2.78, 0.18], ["O", 2.98, 2.2, -0.22], ["O", 0.5, 2.58, 2.63], ["Y", -0.85, 0.89, -3.54]], "0, not settled": [["Y", -1.07, 1.02, 2.05], ["Y", -0.92, -1.99, -1.43], ["Y", 2.03, 0.68, -1.54], ["Y", 1.46, -1.82, 1.46], ["O", -2.0, 2.06, 0.27], ["O", 0.52, -0.75, -2.77], ["O", 0.55, -0.39, 2.99], ["O", 2.99, -0.73, 0.2], ["O", 0.51, 2.14, -2.25], ["O", 0.6, -3.13, -0.18], ["O", -2.39, -0.48, -2.27], ["O", -2.33, -0.72, 2.64], ["O", 2.9, 2.14, -0.14], ["O", -2.26, -2.81, 0.21], ["O", 0.44, 2.54, 2.65], ["Y", -0.92, 0.85, -3.51]], "-1, not settled": [["Y", -1.02, 1.08, 2.06], ["Y", -0.77, -2.02, -1.51], ["Y", 2.06, 0.72, -1.52], ["Y", 1.5, -1.77, 1.48], ["O", -1.97, 2.09, 0.29], ["O", 0.59, -0.63, -2.78], ["O", 0.59, -0.32, 2.98], ["O", 3.03, -0.67, 0.22], ["O", 0.54, 2.17, -2.23], ["O", 0.66, -3.09, -0.1], ["O", -2.33, -0.44, -2.28], ["O", -2.3, -0.65, 2.64], ["O", -2.21, -2.79, 0.2], ["O", 2.94, 2.19, -0.12], ["Y", -0.88, 0.89, -3.5], ["O", 0.48, 2.61, 2.66]]}}}, "notes": {"on all the methods": ["Charges from +1 to −1 were calculated, in a supercell of 80 atoms whose images lie 10.6 Å apart. There, at one mean-value k-point, away from Γ, VASP relaxed 43 defect structures with PBEsol, and then, with r²SCAN, the best at each charge that the defect held. A relaxation stops, often at its first step in the second functional, once it is predicted to gain under 4 meV more in the first or 8 meV in the second (16 after its first step), and that gain is counted. One that runs out of steps may have up to 50 meV left. The size correction (after Kumagai and Oba) uses a static permittivity of 12.8. Of the structures in PBEsol, 28 began from random distortions, at charges of +1, 0 and −1. Where PBEsol left other forms near the best there, the lowest few were relaxed in r²SCAN too. That stage found no clearly lower state that is counted. After all that, one more structure was supplied, since other runs of ours suggested a lower state or a further stable charge. At −1 there was one from a separate search of ours for the same defect, in r²SCAN and HSE06, whose moves of the atoms were copied from a wider supercell. That one was relaxed in r²SCAN in the first supercell and, if it was sound there, in the larger one, which decides. That lowered r²SCAN's own state by 0.35 eV at −1. No such find was supplied at other charges, whose changes in the larger supercell stay as they were.", "Only the nearest neighbours are listed, so longer bonds may be left out.", "Every value leaves out spin–orbit coupling, which in r²SCAN hardly changes the host's gap.", "The host was relaxed with its symmetry kept. On a coarser k-mesh that both codes took, VASP's gap with the supercell's PAW files differs from our DFT code's in HSE06 by −0.007 eV (−0.1%), and in DD-RSH-CAM by −0.018 eV (−0.3%).", "DD-RSH-CAM's share of exact exchange comes from the electronic permittivity in r²SCAN, and wasn't made self-consistent. Fitted to the screening in the random-phase approximation on r²SCAN's bands, its inverse range is 1.37 Å⁻¹.", "The search can still miss a lower structure. In 91 settled defects of a random sample, twelve further random starting structures at each charge that they held lowered the least energy at some Fermi level by over 0.1 eV in 11, in r²SCAN's first supercell. The median of those falls was 0.4 eV (17% of the gap), and the largest 1.9 eV. Counting unstable charges too, 27 of 424 states fell by over 0.1 eV. This record's values include no such further random structures.", "To scale any error here, 0.1 eV is 1.8% of this crystal's gap in HSE06. The tests and other runs of ours that the methods' notes cite mostly used earlier builds of the programs."], "on r²SCAN": ["Aligned by the mean electrostatic potential, HSE06's valence-band top lies 0.74 eV below r²SCAN's, and its conduction-band bottom 0.24 eV above r²SCAN's, whose gap is 4.67 eV with the supercell's settings. Unless it is said below, a deep level stays put while those edges move, so its depth changes by that edge's shift.", "With r²SCAN, VASP also relaxed the states that are stable or nearly so in a larger supercell, of 160 atoms whose images lie 15.0 Å apart, and corrected them likewise. That changed their energies by −0.02 eV at +1, +0.02 eV at 0, −0.01 eV at 0 with the electron trapped and +0.02 eV at −1. The results include those changes, while the structures and the relaxation that follows a capture are the first cell's. Any other charge takes the change of the nearest one that was repeated without a trapped carrier. Counting from the valence-band top, the first cell alone gave (+1/0) at 4.58 eV; (0/−1) unsettled at 5.33 eV. Not all of that is settled.", "At a charge of +1, it has 4 Y at 2.51 to 2.76 Å and 3 O at 2.86 to 3.06 Å, where O had 4 Y at 2.25 to 2.33 Å and 2 O at 2.92 Å, and lies 0.3 Å off the site. At a charge of −1, with two unpaired electrons and 70% of the atoms' spin on seven Y, it has 4 Y at 2.54 to 2.75 Å and 3 O at 2.89 to 3.06 Å, where O had 4 Y at 2.25 to 2.33 Å and 2 O at 2.92 Å, and lies 0.3 Å off the site. At a charge of 0 the defect has the localised electron. It is shared by two Y, which close from 3.73 to 3.53 Å and hold 32% and 17% of its orbital.", "The following capture's numbers are only for information, and aren't settled, since the energy of one of its two charges isn't. At a charge of 0 the defect can capture a hole from the valence-band top, which frees 4.59 eV. The atoms then move, by 2.7 amu^½ Å in mass-weighted distance, and give 1.13 eV to phonons, so the emission peaks at 3.46 eV. Of that relaxation, 0.28 eV is the correction for the cell's size, mostly for the ions' polarisation beyond it. The motion and its forces are only those within the cell. By the forces that set off that motion, the phonons' mean energy is 51 meV, and so the Huang–Rhys factor is 22. That makes the band 0.56 eV wide at half its height in the cold, and 0.65 eV at 300 K. The two states' parabolas cross 2.6 eV up, which is the classical barrier to capture without light. Any error in HSE06's gap passes into these energies.", "At a charge of 0 the electron is loosely trapped. In our tests such ones came out up to 1.1 eV deeper than in HSE06, so that charge's energy and levels aren't settled. At a charge of −1, but for the move of the conduction-band bottom to HSE06's, electrons are bound hardly more deeply than in the perfect crystal, if at all, and may lie on the host. So that charge isn't counted. Whether a charge more negative than 0 is stable isn't known, since that turns on an energy that this method can't give.", "These numbers aren't settled, and are only for information. The charges that came out stable are +1, 0 and −1. With the Fermi level at the valence-band top, the formation energy came out at 1.75 eV at a charge of 0 and 7.12 eV at −1. A localised carrier's energy is from an orbital of the distorted cell without it, and moves with its band edge from r²SCAN to HSE06. Counted from the valence-band top, the runs put the level (+1/0) at 4.59 eV and the level (0/−1) at 5.36 eV.", "Cl₂ and O₂ are taken as no richer than at 1000 K and 1 bar, and all else is at 0 K. With the Fermi level less than 2.84 eV above the valence-band top its energy is below zero, so it would form until it had pushed the Fermi level back.", "HSE06 often makes so wide a gap too narrow, by a few tenths of an eV or, in the widest, by over 2 eV, so levels may lie further from one edge or both than is given, and one just inside the true gap may be missed. The edges' error also passes into the formation energies of charged states, and of those with a shallow or localised carrier.", "The chemical potentials rest on energies at 0 K in r²SCAN, by our DFT code, of the elements, the host and any competing phases, each relaxed within its symmetry and searched for lower magnetic states in small cells. Those phases were picked from lists of known and predicted crystals by earlier calculations and learned potentials' estimates, so one may have been missed. Unmeasured cells that seem to be only the host with a little of the guest weren't counted.", "Between the charges +1 and −1 this Cl's Bader charge changes by only 0.02 e, so the carriers that make that difference probably lie mostly on the host's atoms."], "on HSE06": ["Our DFT code then relaxed the perfect cell and five of the defect's structures in HSE06, on the same lattice. The perfect cell's atoms hardly moved. The valence-band top and the gap of 5.65 eV are HSE06's by our DFT code for the crystal's own cell, whose atoms were relaxed likewise, but on a k-mesh and with its symmetry kept. That hardly changed the gap.", "The study in r²SCAN has these doubts. At a charge of 0 the electron is loosely trapped. In our tests such ones came out up to 1.1 eV deeper than in HSE06, so that charge's energy and levels aren't settled. At a charge of −1, but for the move of the conduction-band bottom to HSE06's, electrons are bound hardly more deeply than in the perfect crystal, if at all, and may lie on the host. So that charge isn't counted. Whether a charge more negative than 0 is stable isn't known, since that turns on an energy that this method can't give. The hybrid started only from what was supplied, and from that study's structures, so a level beside a charge of −1 isn't settled here either.", "At each structure's end our DFT code searched for a lower electronic state, with the net spin free. The atoms were held in that search, so it can miss a state that is lower only once they have moved. For the states that count it found none more than 0.03 eV lower.", "Last, this hybrid relaxed the defect straight from each supplied structure. At −1 that gave the state that counts, whose gain on relaxing is from there.", "With r²SCAN, VASP also relaxed the states that are stable or nearly so in a larger supercell, of 160 atoms whose images lie 15.0 Å apart, and corrected them likewise. That changed their energies by −0.02 eV at +1, −0.01 eV at 0 and +0.02 eV at −1. HSE06 wasn't run in that cell, and its energies at those charges are given the same changes. Any other charge takes the change of the nearest one that was repeated without a trapped carrier. Where its own electron is spread and not trapped, that state takes the change of the one without it.", "As the Fermi level rises through the gap, the defect's charge seems to go from +1 to 0, then −1. (+1/0) lies 4.87 eV above the valence-band top and 0.78 eV below the conduction-band bottom. (0/−1) isn't settled, and came out 5.19 eV above the valence-band top and 0.47 eV below the conduction-band bottom.", "Counting from the valence-band top, the study from r²SCAN's energies, in the same gap, has (+1/0) at 4.59 eV; (0/−1) unsettled at 5.36 eV. That study's energy at a charge of 0 isn't plain r²SCAN's, whose self-interaction tends to spread a carrier. The trapped electron's energy is taken from its orbital, as calculated in the same structure without that carrier. Not all of that study's levels are settled.", "At a charge of +1, it has 4 Y at 2.52 to 2.77 Å and 3 O at 2.87 to 3.05 Å, where O had 4 Y at 2.25 to 2.33 Å and 2 O at 2.92 Å, and lies 0.3 Å off the site. At a charge of 0, with one unpaired electron and 73% of the atoms' spin on four Y, it has 4 Y at 2.53 to 2.76 Å and 4 O at 2.89 to 3.07 Å, where O had 4 Y at 2.25 to 2.33 Å and 3 O at 2.92 Å, and lies 0.4 Å off the site. At a charge of −1, with two unpaired electrons and 75% of the atoms' spin on eight Y, it has 4 Y at 2.54 to 2.76 Å and 3 O at 2.90 to 3.05 Å, where O had 4 Y at 2.25 to 2.33 Å and 2 O at 2.92 Å, and lies 0.3 Å off the site.", "The defect's own relaxation in HSE06 gained 0.00 eV at +1, 0.01 eV at 0 and 0.01 eV at −1. With self-interaction taken out, the study in r²SCAN traps an electron 1.06 eV from the conduction-band bottom, at a charge of 0. Methods can differ by half an eV or more on such a carrier, even on one structure.", "At a charge of 0 the defect can capture a hole from the valence-band top, which frees 4.87 eV. The atoms then move, by 2.8 amu^½ Å in mass-weighted distance, and give 1.21 eV to phonons, so the emission peaks at 3.66 eV. Of that relaxation, 0.22 eV is the correction for the cell's size, mostly for the ions' polarisation beyond it. The motion and its forces are only those within the cell. By the forces that set off that motion, the phonons' mean energy is 52 meV, and so the Huang–Rhys factor is 23. That makes the band 0.59 eV wide at half its height in the cold, and 0.67 eV at 300 K. The two states' parabolas cross 2.8 eV up, which is the classical barrier to capture without light. Any error in HSE06's gap passes into these energies. Stiff modes rule the phonons' mean energy, so the Huang–Rhys factor is a lower bound. This hybrid's light, as it's calculated here, wasn't checked against measurement.", "HSE06 often makes so wide a gap too narrow, by a few tenths of an eV or, in the widest, by over 2 eV, so levels may lie further from one edge or both than is given, and one just inside the true gap may be missed."], "on DD-RSH-CAM": ["Our DFT code then relaxed the perfect cell and five of the defect's structures in DD-RSH-CAM, on the same lattice. The perfect cell's atoms moved by up to 0.01 Å, which gained 0.03 eV, and the defect's structures were given the same moves beforehand. The valence-band top and the gap of 7.08 eV are DD-RSH-CAM's by our DFT code for the crystal's own cell, whose atoms were relaxed likewise, but on a k-mesh and with its symmetry kept. That hardly changed the gap. DD-RSH-CAM's share of exact exchange falls from 100% at short range to 27% at long range, which is the inverse of the crystal's electronic permittivity, and is half way between at 0.3 Å.", "The study in r²SCAN has these doubts. At a charge of 0 the electron is loosely trapped. In our tests such ones came out up to 1.1 eV deeper than in HSE06, so that charge's energy and levels aren't settled. At a charge of −1, but for the move of the conduction-band bottom to HSE06's, electrons are bound hardly more deeply than in the perfect crystal, if at all, and may lie on the host. So that charge isn't counted. Whether a charge more negative than 0 is stable isn't known, since that turns on an energy that this method can't give. The hybrid started only from what was supplied, and from that study's structures, so a level beside a charge of −1 isn't settled here either.", "At each structure's end our DFT code searched for a lower electronic state, with the net spin free. The atoms were held in that search, so it can miss a state that is lower only once they have moved. For the states that count it found none more than 0.03 eV lower.", "Last, this hybrid relaxed the defect straight from each supplied structure. At −1 that gave the state that counts, whose gain on relaxing is from there.", "With r²SCAN, VASP also relaxed the states that are stable or nearly so in a larger supercell, of 160 atoms whose images lie 15.0 Å apart, and corrected them likewise. That changed their energies by −0.02 eV at +1, −0.01 eV at 0 and +0.02 eV at −1. DD-RSH-CAM wasn't run in that cell, and its energies at those charges are given the same changes. Any other charge takes the change of the nearest one that was repeated without a trapped carrier. Where its own electron is spread and not trapped, that state takes the change of the one without it.", "As the Fermi level rises through the gap, the defect's charge seems to go from +1 to 0, then −1. (+1/0) lies 5.91 eV above the valence-band top and 1.17 eV below the conduction-band bottom. (0/−1) isn't settled, and came out 6.23 eV above the valence-band top and 0.85 eV below the conduction-band bottom.", "Counting from the valence-band top, the study from r²SCAN's energies, in HSE06's gap of 5.7 eV, has (+1/0) at 4.59 eV; (0/−1) unsettled at 5.36 eV. That puts (+1/0) 1.06 eV below HSE06's conduction-band bottom. That study's energy at a charge of 0 isn't plain r²SCAN's, whose self-interaction tends to spread a carrier. The trapped electron's energy is taken from its orbital, as calculated in the same structure without that carrier. Not all of that study's levels are settled.", "At a charge of +1, it has 4 Y at 2.52 to 2.77 Å and 3 O at 2.88 to 3.05 Å, where O had 4 Y at 2.26 to 2.32 Å and 2 O at 2.91 Å, and lies 0.4 Å off the site. At a charge of 0, with one unpaired electron and 73% of the atoms' spin on four Y, it has 4 Y at 2.53 to 2.76 Å and 3 O at 2.90 to 3.05 Å, where O had 4 Y at 2.26 to 2.32 Å and 2 O at 2.91 Å, and lies 0.4 Å off the site. At a charge of −1, with two unpaired electrons and 74% of the atoms' spin on eight Y, it has 4 Y at 2.54 to 2.76 Å and 3 O at 2.90 to 3.06 Å, where O had 4 Y at 2.26 to 2.32 Å and 2 O at 2.91 Å, and lies 0.4 Å off the site.", "The defect's own relaxation in DD-RSH-CAM gained 0.01 eV at +1, 0.02 eV at 0 and 0.03 eV at −1. With self-interaction taken out, the study in r²SCAN traps an electron 1.06 eV from the conduction-band bottom, at a charge of 0. Methods can differ by half an eV or more on such a carrier, even on one structure.", "At a charge of 0 the defect can capture a hole from the valence-band top, which frees 5.91 eV. The atoms then move, by 2.6 amu^½ Å in mass-weighted distance, and give 1.18 eV to phonons, so the emission peaks at 4.73 eV. Of that relaxation, 0.22 eV is the correction for the cell's size, mostly for the ions' polarisation beyond it. The motion and its forces are only those within the cell. By the forces that set off that motion, the phonons' mean energy is 54 meV, and so the Huang–Rhys factor is 22. That makes the band 0.59 eV wide at half its height in the cold, and 0.67 eV at 300 K. The two states' parabolas cross 4.7 eV up, which is the classical barrier to capture without light. Any error in DD-RSH-CAM's gap passes into these energies. Stiff modes rule the phonons' mean energy, so the Huang–Rhys factor is a lower bound. This hybrid's light, as it's calculated here, wasn't checked against measurement.", "In our tests on oxides of Zn, Cd or main-group metals, DD-RSH-CAM's gap was usually wider than the measured one, in nine of them by 0.7 eV on average. So this gap may be too wide, and levels may lie nearer one edge or both than is given."]}, "run_times": ["HSE06 single point, with a search for lower states, in our DFT code (80 atoms): 388 s on 8 vCPUs (AMD EPYC).", "HSE06 relaxation, with a search for lower states, in our DFT code, 2 runs (80 atoms): 232 to 1,874 s each on 8 vCPUs (AMD EPYC).", "HSE06 band edges of the host in our DFT code (40 atoms): 54 s on 16 vCPUs (AMD EPYC).", "HSE06 relaxation of the host's own cell in our DFT code (40 atoms): 318 s on 8 vCPUs (Intel Xeon).", "HSE06 band edges of the host in our DFT code (40 atoms): 151 s on 8 vCPUs (Intel Xeon).", "HSE06 relaxation, with a search for lower states, in our DFT code, 4 runs (80 atoms): 22 to 28 s each on one H200.", "DD-RSH-CAM single point, with a search for lower states, in our DFT code (80 atoms): 528 s on 8 vCPUs (AMD EPYC).", "DD-RSH-CAM relaxation, with a search for lower states, in our DFT code, 2 runs (80 atoms): 414 to 2,795 s each on 8 vCPUs (AMD EPYC).", "DD-RSH-CAM band edges of the host in our DFT code (40 atoms): 93 s on 16 vCPUs (AMD EPYC).", "DD-RSH-CAM relaxation of the host's own cell in our DFT code (40 atoms): 278 s on 8 vCPUs (AMD EPYC).", "DD-RSH-CAM band edges of the host in our DFT code (40 atoms): 675 s on 8 vCPUs (Intel Xeon).", "DD-RSH-CAM relaxation, with a search for lower states, in our DFT code, 4 runs (80 atoms): 34 to 46 s each on one H200.", "HSE06 single point, with a search for lower states, in our DFT code (80 atoms): 10 s on one H200.", "DD-RSH-CAM single point, with a search for lower states, in our DFT code (80 atoms): 16 s on one H200.", "HSE06 single point of a reference in our DFT code, 2 runs (2 atoms): 6 to 10 s each on 8 vCPUs (AMD EPYC).", "r²SCAN single point, with a search for lower states, in our DFT code, 4 runs (80 atoms): 43 to 330 s each on 8 vCPUs (AMD EPYC).", "r²SCAN single point of a reference in our DFT code, 2 runs (2 atoms): 4 to 9 s each on 8 vCPUs (AMD EPYC)."]}